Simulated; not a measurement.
{"formula": "Ca4Pt2AgAu", "space_group": "R-3m", "property": "optical response and colour of a metal", "method": {"name": "r²SCAN", "program": "dft", "known_error": "In our tests on 21 metals, its reflectance near 633 nm missed the measured one by 4 percentage points in the median, but by 19 to 28 in copper, TiN and AuAl₂, and in an earlier test by 38 in VN."}, "notes": ["The spectrum is that of independent particles, without local fields or spin–orbit coupling. The free electrons' damping isn't calculated, but taken as 0.1 eV. The transitions between bands are smeared by 0.1 eV, and their lifetimes, which would smooth peaks and dips, are left out.", "A reflectance is a flat surface's at normal incidence, and the colour is that of its mirror reflection in daylight. They and ε are means over polarisations. The film is free-standing and has that mean ε, and the sunlight is AM1.5G. The sphere is far smaller than the wavelength, and a value for a range is a mean over photon energy.", "The lowest plasmon is taken as the first energy at which ε₁ rises through zero with an ε₂ under 2, or under 5 if that zero is sharp. The strongest peak of energy loss can lie far higher."], "structure": {"cell": {"a": 5.01, "c": 24.593}, "sites": [["Ca", "6c", 0, 0, 0.1264], ["Ca", "6c", 0, 0, 0.3764], ["Pt", "6c", 0, 0, 0.2527], ["Ag", "3a", 0, 0, 0], ["Au", "3b", 0, 0, 0.5]], "relaxed_in": "r²SCAN", "starting_structure": "a calculated one from the Alexandria database"}, "values": {"unscreened_plasma_energy_of_free_electrons_eV": 5.3, "polarisation_of_plasmon_and_onset": "none, as they are those of the mean ε", "lowest_plasmon_eV": 5.67, "interband_onset_eV": null, "reflectance_percent": {"450 nm": 49, "550 nm": 59, "633 nm": 60, "650 nm": 60}, "permittivity_at_633_nm": {"ε1": -7.0, "ε2": 14}, "interband_ε2": {"0.5 eV": 20, "0.75 eV": 9.6, "1 eV": 12, "1.25 eV": 19, "1.5 eV": 19, "2 eV": 13, "3 eV": 7.2, "5 eV": 4.0}, "plasmonic_quality_−ε1/ε2_at_633_nm": 0.5, "colour_CIELAB": {"L*": 81, "a*": 1, "b*": 8, "C*": 8}, "sunlight_absorbed_by_an_opaque_piece_percent": 37, "daylight_through_a_10_nm_film_percent": 38, "width_of_hyperbolic_range_eV": 0.0, "absorption_of_a_small_sphere_in_water_um2_per_um3": {"400 to 700 nm": 28, "700 to 1350 nm": 7.1}, "mean_interband_ε2_from_800_to_2500_nm": 15}, "ground_state": {"method": "r²SCAN", "program": "dft", "energy_above_hull_meV_per_atom": 37, "magnetic_order": "none"}, "notes_on_the_results": {"notes": ["The mean ε₁ first rises through zero at 4.42 eV, but with an ε₂ of 3.0 that is too damped to count as a plasmon. With such a loss a zero counts only if its width is under a fifth of its energy, and this one's width is 1.61 eV. The lowest zero that is sharp, or has little loss, is the plasmon at 5.67 eV. By axis, the lowest plasmons are: 5.67 eV (a zero at 4.43 eV is too damped) across c and 5.69 eV (a zero at 4.41 eV is too damped) along c.", "Up to 8 eV, the mean ε₂ of the transitions between bands has local peaks of 21 at 1.4 eV, 6.0 at 5.3 eV and 5.6 at 6.2 eV. It is already over 1 at 0.3 eV, the lowest energy that is looked at, so no onset is given. A clear window, in which it stays under 1 just above the plasmon, is looked for only where the plasmon lies under 5 eV.", "Between 0.5 and 5 eV, a small sphere of it in water absorbs with its most prominent peak at 4.04 eV, where its cross-section for each volume is 84 μm² per μm³ and ε is −1.3 + 3.7i. The sphere's plasmon needs ε₁ near −3.5 and a small ε₂.", "From 6.58 eV to 6.64 eV, ε₁ is negative for one polarisation and positive for another. But to count as hyperbolic it has to be larger in size than ε₂ in both, and no such range is 0.05 eV wide. Within that stretch it comes nearest at 6.60 eV, where ε is 0.04 + 4.4i across c and −0.09 + 4.3i along c."]}, "run_times": {"this_property": ["r²SCAN single point with independent-particle optics (8 atoms, 392 k-points, 140 bands, k·p interpolation between the k-points): 87 s on 4 vCPUs (AMD EPYC)."]}}